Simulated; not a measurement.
{"formula": "C6H7NO5", "space_group": "P-1", "property": "relaxed structure and formation energy", "method": {"name": "r²SCAN+rVV10", "program": "dft", "known_error": "On molecular and organic crystals with hydrogen in our tests, none with a Hubbard U, it put 14 formation energies 0.1 eV per atom below their measured enthalpies, and made volumes 5% too small, on average. Its competing phases and elements may have used any of our builds. Put on one zero, their energies agreed within 0.13 meV per atom in nine of ten, but about one magnetic run in fifty ended in another state."}, "notes": ["The hull is built from a list of measured and predicted phases of these elements, in the same method. Most of those were relaxed by a learned potential and then loosely by DFT, which in a few left the potential's cell as it was.", "The formation energy leaves out zero-point energy, which matters with so much hydrogen, and in our tests those of compounds rich in N–H bonds lay 0.06 to 0.19 eV per atom below their measured enthalpies.", "The cohesive energy is relative to free atoms, and not to free molecules.", "An organic compound can lie far above the hull and still keep, since its bonds change only over high barriers.", "The groups are judged by their atoms' distances, and leave out bonds to metals.", "A label such as C1 counts that element's sites, in the structure's order.", "The formation energy is relative to graphite, H₂ molecules, O₂ molecules and N₂ molecules.", "Our list of phases has no other structure of this formula, so none was compared.", "In a crystal of molecules, the gap in r²SCAN+rVV10 was typically 35 to 45% narrower than by G₀W₀ in our tests."], "structure": {"cell": {"a": 8.052, "b": 9.777, "c": 10.156, "alpha": 115.16, "beta": 102.47, "gamma": 103.16}, "sites": [["C", "2i", 0.0524, 0.2254, 0.0265], ["C", "2i", 0.0582, 0.5627, 0.3586], ["C", "2i", 0.1157, 0.454, 0.7016], ["C", "2i", 0.1924, 0.348, 0.7434], ["C", "2i", 0.2114, 0.3726, 0.0722], ["C", "2i", 0.226, 0.6956, 0.4017], ["C", "2i", 0.2748, 0.8802, 0.0864], ["C", "2i", 0.2881, 0.2326, 0.4323], ["C", "2i", 0.3051, 0.8826, 0.7711], ["C", "2i", 0.3845, 0.0497, 0.8009], ["C", "2i", 0.4409, 0.8498, 0.1391], ["C", "2i", 0.4472, 0.196, 0.4979], ["H", "2i", 0.0515, 0.8101, 0.3288], ["H", "2i", 0.0254, 0.1416, 0.3466], ["H", "2i", 0.0608, 0.2104, 0.1284], ["H", "2i", 0.0643, 0.1174, 0.9395], ["H", "2i", 0.0798, 0.4661, 0.3781], ["H", "2i", 0.1154, 0.654, 0.0314], ["H", "2i", 0.2205, 0.5623, 0.7257], ["H", "2i", 0.2813, 0.096, 0.7694], ["H", "2i", 0.3832, 0.5785, 0.4632], ["H", "2i", 0.4172, 0.7301, 0.1261], ["H", "2i", 0.4311, 0.1829, 0.5967], ["H", "2i", 0.4414, 0.0777, 0.413], ["H", "2i", 0.4739, 0.4546, 0.1487], ["H", "2i", 0.4521, 0.1189, 0.1476], ["O", "2i", 0.0872, 0.2129, 0.7233], ["O", "2i", 0.1333, 0.1155, 0.3863], ["O", "2i", 0.1375, 0.8109, 0.7123], ["O", "2i", 0.1947, 0.4929, 0.0702], ["O", "2i", 0.2293, 0.8202, 0.3924], ["O", "2i", 0.2747, 0.0104, 0.0901], ["O", "2i", 0.3026, 0.3564, 0.4263], ["O", "2i", 0.36, 0.3879, 0.798], ["O", "2i", 0.3667, 0.3552, 0.1158], ["O", "2i", 0.4081, 0.8091, 0.8059], ["N", "2i", 0.1179, 0.7586, 0.0312], ["N", "2i", 0.3819, 0.6788, 0.4553]], "relaxed_in": "r²SCAN+rVV10", "before_relaxation": {"source": "a measured one from the Crystallography Open Database", "space_group": "P-1", "cell": {"a": 8.19, "b": 9.89, "c": 10.671, "alpha": 113.38, "beta": 104.25, "gamma": 103.47}, "sites": [["C", "2i", 0.0501, 0.225, 0.0243], ["C", "2i", 0.0583, 0.5628, 0.3567], ["C", "2i", 0.1131, 0.4536, 0.7022], ["C", "2i", 0.1912, 0.3479, 0.7415], ["C", "2i", 0.207, 0.3719, 0.0711], ["C", "2i", 0.2267, 0.6951, 0.4015], ["C", "2i", 0.2754, 0.8797, 0.086], ["C", "2i", 0.2916, 0.2354, 0.4345], ["C", "2i", 0.3052, 0.8831, 0.771], ["C", "2i", 0.3861, 0.0489, 0.8004], ["C", "2i", 0.4421, 0.8521, 0.1405], ["C", "2i", 0.4481, 0.1972, 0.498], ["H", "2i", 0.0193, 0.8011, 0.3194], ["H", "2i", 0.04, 0.15, 0.347], ["H", "2i", 0.0553, 0.2071, 0.108], ["H", "2i", 0.0584, 0.1343, 0.9487], ["H", "2i", 0.0742, 0.4796, 0.3717], ["H", "2i", 0.117, 0.677, 0.0318], ["H", "2i", 0.1988, 0.5474, 0.7221], ["H", "2i", 0.3018, 0.0906, 0.7725], ["H", "2i", 0.382, 0.6, 0.4632], ["H", "2i", 0.4244, 0.7522, 0.1323], ["H", "2i", 0.4381, 0.1842, 0.5816], ["H", "2i", 0.4435, 0.0978, 0.4243], ["H", "2i", 0.46, 0.453, 0.1475], ["H", "2i", 0.4858, 0.1303, 0.1579], ["O", "2i", 0.087, 0.2141, 0.7218], ["O", "2i", 0.1375, 0.1195, 0.387], ["O", "2i", 0.1409, 0.8137, 0.7136], ["O", "2i", 0.1915, 0.4893, 0.069], ["O", "2i", 0.2297, 0.817, 0.3914], ["O", "2i", 0.2759, 0.0071, 0.0883], ["O", "2i", 0.306, 0.3563, 0.4297], ["O", "2i", 0.3556, 0.3872, 0.7932], ["O", "2i", 0.3613, 0.3553, 0.1152], ["O", "2i", 0.4073, 0.8106, 0.8054], ["N", "2i", 0.1205, 0.7602, 0.0326], ["N", "2i", 0.3804, 0.679, 0.4549]]}}, "values": {"formation_energy_eV_per_atom": -0.613, "energy_above_hull_meV_per_atom": 173, "cohesive_energy_eV_per_atom": 4.91, "band_gap_eV": 3.2, "gap_is_direct": true, "least_direct_gap_eV": 3.2, "density_g_per_cm3": 1.75, "volume_Å3_per_atom": 8.67, "magnetic_order": "none", "covalent_groups_of_non_metals_per_formula_unit": {"C6H7NO5": 1}, "dimensions_of_bonding": 0, "is_polar": false, "nearest_neighbours_Å": {"H–O": 1.01, "H–N": 1.02, "C–H": 1.08, "C–O": 1.22}, "neighbours": {"C1 and C12": "2 H at 1.09 to 1.10 Å (105 to 106° apart), 1 N at 1.44 Å and 1 C at 1.50 Å (N–C–C 111°)", "C2, C3, C10 and C11": "1 H at 1.08 to 1.09 Å and 2 C at 1.34 to 1.48 Å (C–C–C 128 to 131°)", "C4, C5, C8 and C9": "2 O at 1.22 to 1.31 Å (119 to 125° apart) and 1 C at 1.48 to 1.50 Å", "C6 and C7": "1 O at 1.26 Å, 1 N at 1.33 Å and 1 C at 1.47 Å", "H1 and H14": "2 O (1 at 1.05 to 1.06 and 1 at 1.39 to 1.40 Å) (173° apart)", "H2 and H13": "1 O at 1.01 Å, facing 1 O at 1.57 to 1.58 Å (O–H···O 178 to 179°)", "H3, H4, H5, H7, H8, H10, H11 and H12": "1 C at 1.08 to 1.10 Å", "H6 and H9": "1 N at 1.02 Å, facing 1 O at 1.96 to 1.98 Å (N–H···O 161 to 162°)", "O1, O2, O9 and O10": "1 H at 1.01 to 1.06 Å and 1 C at 1.30 to 1.31 Å", "O3, O4, O7 and O8": "1 C at 1.22 to 1.24 Å", "O5 and O6": "1 C at 1.26 Å and 1 H at 1.39 to 1.40 Å", "N1 and N2": "1 H at 1.02 Å and 2 C at 1.33 to 1.44 Å (C–N–C 120°)"}, "lowest_mixture_of_other_formulas": [{"formula": "NH4HCO3", "space_group": "Pccn", "share_of_atoms": 0.526, "formation_energy_eV_per_atom": -0.965, "structure_is_from": "the Materials Project"}, {"formula": "C", "share_of_atoms": 0.237}, {"formula": "H2O", "space_group": "R-3", "share_of_atoms": 0.158, "formation_energy_eV_per_atom": -1.067, "structure_is_from": "the Materials Project"}, {"formula": "CO2", "space_group": "Pa-3", "share_of_atoms": 0.079, "formation_energy_eV_per_atom": -1.384, "structure_is_from": "the Materials Project"}], "energy_above_that_mixture_meV_per_atom": 173}, "measured": ["Measured at an unlisted temperature: a = 8.190 Å, b = 9.890 Å, c = 10.671 Å, α = 113.38°, β = 104.25° and γ = 103.47° (Francis et al., Acta Crystallographica B, 2014; COD 2105974). The relaxed volume is 7.7% smaller. In the measured cell, the relaxed fractional coordinates put every atom but H within 0.06 Å of its measured place, and every H within 0.25 Å. A measured place of H is often rough, above all where it was found with X-rays, which hardly see H and put it too near the atom that it is bonded to.", "Measured: volume 9.39 Å³/atom (273 K, diffraction)."], "notes_on_the_results": {"notes": ["DFT reaches this structure both by itself and after a learned potential has taken the relaxation's first steps. No distortion of lower symmetry was looked for, except any that an order of spins or orbitals brings, so the crystal may be unstable against one.", "Its volume ends 8% smaller than in the measured structure from which it began. The calculation leaves out thermal and zero-point expansion.", "The strongest bonds, judged by their lengths, form separate C₆H₇O₅N groups, and the shortest contact between those is H–O at 1.57 Å. Between atoms other than H it is O–O at 2.58 Å.", "No moments survive from a start with parallel spins.", "The band gap is direct, at Γ. The conduction bands are as low at the zone-boundary point k = (0, 0.5, 0), to within 0.01 eV. Here k is in the reciprocal axes of the conventional cell."]}, "run_times": {"relaxation_and_ground_state": ["The learned potential PET-MAD, first guess at the structure, which DFT may not use (76 atoms): 63 s on 4 vCPUs (AMD EPYC).", "r²SCAN+rVV10 single point, 2 runs (76 atoms, 18 k-points, spin-polarised): 22 to 30 s each on 16 vCPUs (Intel Xeon).", "r²SCAN+rVV10 relaxation, 5 runs (76 atoms): from 17 s (18 k-points, 2 steps) to 61 s (18 k-points, 13 steps) on 16 vCPUs (Intel Xeon), summing to 3.6 min.", "r²SCAN+rVV10 single point with band energies, 2 runs (76 atoms, 18 k-points): 35 s (bands at 45 k-points) and 54 s (bands at 68 k-points) on 16 vCPUs (Intel Xeon).", "Together these used 99 vCPU-minutes."]}}